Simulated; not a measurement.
{"formula": "Ca2B2O5", "space_group": "P2_1/c", "property": "relaxed structure and formation energy", "method": {"name": "r²SCAN", "program": "dft", "known_error": "On oxides and halides in our tests, it missed measured formation enthalpies by 0.07 eV per atom and volumes by 1% on average. Its competing phases and elements may have used any of our builds. Put on one zero, their energies agreed within 0.13 meV per atom in nine of ten, but about one magnetic run in fifty ended in another state."}, "notes": ["A learned potential took the relaxation's first steps, and DFT finished it. No distortion of lower symmetry was looked for, except any that an order of spins or orbitals brings, so the crystal may be unstable against one.", "The hull is built from a list of measured and predicted phases of these elements, in the same method. Most of those were relaxed by a learned potential and then loosely by DFT, which in a few left the potential's cell as it was.", "A label such as Ca1 counts that element's sites, in the structure's order.", "The formation energy is relative to fcc Ca, α-rhombohedral B and O₂ molecules.", "The gap in r²SCAN is typically 20 to 30% too narrow, by our tests."], "structure": {"cell": {"a": 3.543, "b": 6.344, "c": 19.254, "beta": 92.43}, "sites": [["Ca", "4e", 0.2136, 0.0535, 0.2893], ["Ca", "4e", 0.2517, 0.1905, 0.562], ["B", "4e", 0.3231, 0.7496, 0.0824], ["B", "4e", 0.3368, 0.5362, 0.3436], ["O", "4e", 0.2123, 0.7369, 0.3521], ["O", "4e", 0.259, 0.6919, 0.0152], ["O", "4e", 0.2659, 0.6117, 0.1349], ["O", "4e", 0.2982, 0.0733, 0.7831], ["O", "4e", 0.4684, 0.5464, 0.5962]], "relaxed_in": "r²SCAN", "before_relaxation": {"source": "a measured one from the Crystallography Open Database", "space_group": "P2_1/c", "cell": {"a": 3.549, "b": 6.352, "c": 19.254, "beta": 92.39}, "sites": [["Ca", "4e", 0.2115, 0.0507, 0.2895], ["Ca", "4e", 0.2533, 0.1956, 0.5619], ["B", "4e", 0.311, 0.747, 0.083], ["B", "4e", 0.331, 0.535, 0.3431], ["O", "4e", 0.215, 0.7316, 0.3519], ["O", "4e", 0.258, 0.6923, 0.0149], ["O", "4e", 0.271, 0.6092, 0.1336], ["O", "4e", 0.297, 0.0761, 0.7829], ["O", "4e", 0.472, 0.5495, 0.5971]]}}, "values": {"formation_energy_eV_per_atom": -3.066, "energy_above_hull_meV_per_atom": 0, "cohesive_energy_eV_per_atom": 6.48, "band_gap_eV": 5.37, "gap_is_direct": false, "least_direct_gap_eV": 5.49, "density_g_per_cm3": 2.79, "volume_Å3_per_atom": 12.01, "magnetic_order": "none", "dimensions_of_bonding": 3, "is_polar": false, "nearest_neighbours_Å": {"B–O": 1.36, "Ca–O": 2.29}, "neighbours": {"Ca1": "6 O at 2.32 to 2.40 Å [CaO₆ octahedron, angles 77 to 114°]", "Ca2": "7 O at 2.29 to 2.59 Å", "B1 and B2": "3 O at 1.36 to 1.42 Å", "O1, O2, O3 and O4": "1 B at 1.36 Å and 3 Ca at 2.29 to 2.59 Å", "O5": "2 B at 1.41 and 1.42 Å (131° apart) and 1 Ca at 2.47 Å"}, "shortest_distances_of_other_pairs_Å": {"Ca–B": 2.83, "Ca–Ca": 3.54}, "lowest_mixture_of_other_formulas": [{"formula": "Ca3(BO3)2", "space_group": "R-3c", "share_of_atoms": 0.611, "formation_energy_eV_per_atom": -3.146, "structure_is_from": "the Materials Project"}, {"formula": "CaB2O4", "space_group": "Pccn", "share_of_atoms": 0.389, "formation_energy_eV_per_atom": -2.935, "structure_is_from": "the Materials Project"}], "energy_above_that_mixture_meV_per_atom": -2}, "measured": ["Measured at an unlisted temperature: a = 3.549 Å, b = 6.352 Å, c = 19.254 Å and β = 92.39° (Kusachi et al., Mineralogical Magazine 77, 93, 2013; COD 9017592). The relaxed volume is 0.3% smaller. In the measured cell, the relaxed fractional coordinates put every atom within 0.05 Å of its measured place.", "Measured: density 2.85 g/cm³.", "Measured: formation enthalpy -2734.4 kJ/mol (298 K).", "Measured: formation enthalpy -3.1489 eV/atom (298 K).", "Measured: volume 12.04 Å³/atom (diffraction).", "Measured: volume 11.91 Å³/atom (293 K, diffraction)."], "notes_on_the_results": {"notes": ["Through its 6 O, Ca1 shares edges with 4 Ca, and corners with 4 Ca (Ca–O–Ca 106 to 117°) and 6 B. Through its 7 O, Ca2 shares edges with 6 Ca and 2 B, and corners with 4 B. Through its 3 O, each B shares an edge with 1 Ca, and corners with 5 Ca and 1 B (B–O–B 131°).", "Another structure of this formula, a measured one (COD 9017593) in space group P2_12_12_1, is level with the crystal, and has nearly the same volume.", "The relaxed crystal is itself among the listed phases, one from the Materials Project, and the Materials Project or the COD lists a sample in its space group.", "No moments survive from a start with parallel spins.", "The band gap is indirect, from a point near k = (0, 0.43, 0) to Γ. The least direct gap lies at Γ. Here k is in the reciprocal axes of the conventional cell."]}, "run_times": {"relaxation_and_ground_state": ["The learned potential PET-MAD, first guess at the structure, which DFT may not use (36 atoms): 15 s on 4 vCPUs (AMD EPYC).", "r²SCAN single point, 2 runs (36 atoms): 8 s (24 k-points, spin-polarised) and 13 s (90 k-points) on 16 vCPUs (AMD EPYC).", "r²SCAN relaxation (36 atoms, 24 k-points, 5 steps): 8 s on 16 vCPUs (AMD EPYC).", "r²SCAN single point with band energies, 3 runs (36 atoms, 24 k-points): from 8 s (bands at 9 k-points) to 18 s (bands at 62 k-points) on 16 vCPUs (AMD EPYC), summing to 35 s.", "Together these used 18 vCPU-minutes."]}}